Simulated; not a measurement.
{"formula": "KErIn2I6", "space_group": "R3", "property": "effective masses", "method": {"name": "r²SCAN+rVV10 without spin–orbit coupling or phonons, as the bare bands' conductivity masses, averaged over each edge's carriers at 300 K", "program": "Our DFT code and BoltzTraP2 26.3.1", "known_error": "We have no test with 4f electrons in the core, and in our tests against HSE06 with spin–orbit coupling, r²SCAN's mean masses were 8% off for the electrons of 12 semiconductors and 13% off for the holes of nine, which were mostly too light."}, "notes": ["A carrier's mass is the harmonic mean over directions.", "The distance to the next band is the least at one k-point, among the states within 0.1 eV of the edge.", "Spin–orbit coupling on its heavy atoms can change the masses markedly.", "Real 4f levels, which are left out, can lie within the gap, and then take the place of a band edge.", "Coordinates of k are in the reciprocal axes of the conventional cell.", "The remaining notes are on the crystal's structure and ground state.", "Er is calculated as trivalent, with its 4f electrons held in the core, so their moment and levels are left out. Its PAW file is pslibrary's, regenerated with an added f projector that was set by agreement with VASP.", "The gap in r²SCAN+rVV10 is usually too narrow, but the 4f levels that are left out, above all Pr's and Tb's, can really lie inside a wide gap, and make the real one narrower still.", "The ground state's values with spin–orbit coupling are our DFT code's without it, plus the changes that VASP finds in r²SCAN, since our DFT code can't add it with our PAW files that hold 4f electrons in the core."], "structure": {"cell": {"a": 8.57, "c": 20.728}, "sites": [["K", "3a", 0, 0, 0], ["Er", "3a", 0, 0, 0.4878], ["In", "3a", 0, 0, 0.2792], ["In", "3a", 0, 0, 0.7969], ["I", "9b", 0.0209, 0.4024, 0.233], ["I", "9b", 0.0585, 0.672, 0.0653]], "relaxed_in": "r²SCAN+rVV10", "starting_structure": "a calculated one from the Alexandria database"}, "values": {"electron_mass_mₑ": 2.1, "electron_masses_by_direction_mₑ": {"in the ab plane": 2.4, "along c": 1.6}, "electron_density_of_states_mass_mₑ": 4.6, "effective_density_of_conduction_states_at_300_K_per_cm3": 2.5e+20, "conduction_bottom_at": "zone-boundary point k = (0.5, 0, 0.5)", "distance_to_the_next_conduction_band_eV": 0.0, "hole_mass_mₑ": 1.2, "hole_masses_by_direction_mₑ": {"in the ab plane": 0.94, "along c": 3.3}, "hole_density_of_states_mass_mₑ": 1.3, "effective_density_of_valence_states_at_300_K_per_cm3": 3.6e+19, "valence_top_at": "Γ", "distance_to_the_next_valence_band_eV": 0.41}, "ground_state": {"method": "r²SCAN+rVV10", "program": "our DFT code", "energy_above_hull_meV_per_atom": 53, "magnetic_order_without_4f_moments": "none"}, "run_times": {"this_property": ["Our DFT code, r²SCAN+rVV10 single point with band energies, 2 runs (10 atoms, 3×3×3 k-mesh): 19 s (bands at 3 k-points) and 39 s (bands at 23 k-points) on 4 vCPUs (Intel Xeon).", "Our DFT code, r²SCAN+rVV10 single point with band energies, 4 runs (10 atoms, 3×3×3 k-mesh): from 15 s (bands at 266 k-points) to 81 s (bands at 320 k-points) on 16 vCPUs, summing to 3.0 min.", "BoltzTraP2, band interpolation and Boltzmann transport (10 atoms, 6 bands, 441 irreducible k-points): 9 s on 4 vCPUs (AMD EPYC).", "Together these used 52 vCPU-minutes."]}}